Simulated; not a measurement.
{"formula": "ScRhSi", "space_group": "Pnma", "property": "Raman spectrum", "method": {"name": "harmonic modes at Γ, from force constants by perturbation theory in r²SCAN", "program": "The DFT code, with our own scripts for the modes and their symmetries", "known_error": "In our tests on 8 metals, half of 23 measured Raman lines were met within 2.1%, but three were 13 to 15% off."}, "notes": ["Only a few kinds of bond are examined in naming a mode's motion, so it may also stretch others.", "The lines' areas aren't calculated.", "The k-points can move a metal's low modes far: in our tests a denser mesh raised one by half in one metal, and made a large imaginary one real in another."], "caution": "Some of these results are doubtful; see the notes after them.", "values": {"lines_allowed_by_symmetry": 18, "strongest_line_cm-1": null, "strongest_line_percent_of_area": null, "strongest_line_efficiency_1e-9_per_cm_per_sr": null, "total_efficiency_1e-9_per_cm_per_sr": null, "lines": [{"frequency_cm-1": 122, "symmetry": "Ag", "kinetic_energy_and_motion": "Rh 77%, Si 16%"}, {"frequency_cm-1": 141, "symmetry": "B3g", "kinetic_energy_and_motion": "Rh 90%"}, {"frequency_cm-1": 152, "symmetry": "B2g", "kinetic_energy_and_motion": "Rh 98%"}, {"frequency_cm-1": 153, "symmetry": "B1g", "kinetic_energy_and_motion": "Rh 74%"}, {"frequency_cm-1": 158, "symmetry": "Ag", "kinetic_energy_and_motion": "Rh 71%, Sc 23%"}, {"frequency_cm-1": 178, "symmetry": "B2g", "kinetic_energy_and_motion": "Rh 59%, Sc 30%"}, {"frequency_cm-1": 180, "symmetry": "Ag", "kinetic_energy_and_motion": "Sc 76%, Rh 24%"}, {"frequency_cm-1": 192, "symmetry": "B1g", "kinetic_energy_and_motion": "Sc 70%, Rh 22%"}, {"frequency_cm-1": 193, "symmetry": "Ag", "kinetic_energy_and_motion": "Sc 68%, Si 17%, Rh 16%"}, {"frequency_cm-1": 203, "symmetry": "B2g", "kinetic_energy_and_motion": "Sc 53%, Rh 38%"}, {"frequency_cm-1": 221, "symmetry": "B3g", "kinetic_energy_and_motion": "Sc 97%"}, {"frequency_cm-1": 251, "symmetry": "B2g", "kinetic_energy_and_motion": "Sc 96%"}, {"frequency_cm-1": 303, "symmetry": "Ag", "kinetic_energy_and_motion": "Si 73%, Sc 20%; stretches Rh–Si"}, {"frequency_cm-1": 325, "symmetry": "B2g", "kinetic_energy_and_motion": "Si 88%"}, {"frequency_cm-1": 354, "symmetry": "Ag", "kinetic_energy_and_motion": "Si 88%; stretches Rh–Si"}, {"frequency_cm-1": 358, "symmetry": "B3g", "kinetic_energy_and_motion": "Si 92%; stretches Rh–Si"}, {"frequency_cm-1": 377, "symmetry": "B2g", "kinetic_energy_and_motion": "Si 91%; stretches Rh–Si"}, {"frequency_cm-1": 384, "symmetry": "B1g", "kinetic_energy_and_motion": "Si 80%, Sc 16%; stretches Rh–Si"}], "optical_modes_by_where_symmetry_allows_them": {"Raman": "6Ag + 3B1g + 6B2g + 3B3g", "infrared": "5B1u + 2B2u + 5B3u", "neither Raman nor infrared": "3Au"}}, "structure": {"cell": {"a": 6.513, "b": 4.059, "c": 7.219}, "sites": [["Sc", "4c", 0.0075, 0.25, 0.1905], ["Rh", "4c", 0.1556, 0.25, 0.5636], ["Si", "4c", 0.2872, 0.25, 0.8866]], "relaxed_in": "r²SCAN", "starting_structure": "a calculated one from the Materials Project"}, "ground_state": {"method": "r²SCAN", "program": "dft", "energy_above_hull_meV_per_atom": 0, "magnetic_order": "none"}, "notes_on_the_results": {"notes": ["In r²SCAN the crystal has no gap, so any laser would be in resonance.", "A separate calculation of its harmonic spectrum, by frozen waves, found no imaginary mode at its own wavevectors.", "The remaining notes are on the crystal's structure and ground state.", "Learned potentials relaxed some other structures of this formula and put them higher, and DFT didn't calculate them, so one may still be lower."]}, "run_times": {"this_property": ["r²SCAN DFPT Γ-point phonons with their ground state (12 atoms, 450 k-points): 17 min on 16 vCPUs (AMD EPYC)."]}}